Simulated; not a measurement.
{"formula": "Mg2Ag3Ga2", "space_group": "Immm", "property": "optical response and colour of a metal", "method": {"name": "r²SCAN", "program": "dft", "known_error": "In our tests on 21 metals, its reflectance near 633 nm missed the measured one by 4 percentage points in the median, but by 19 to 28 in copper, TiN and AuAl₂, and in an earlier test by 38 in VN."}, "notes": ["The spectrum is that of independent particles, without local fields or spin–orbit coupling. The free electrons' damping isn't calculated, but taken as 0.1 eV. The transitions between bands are smeared by 0.1 eV, and their lifetimes, which would smooth peaks and dips, are left out.", "A reflectance is a flat surface's at normal incidence, and the colour is that of its mirror reflection in daylight. They and ε are means over polarisations. The film is free-standing and has that mean ε, and the sunlight is AM1.5G. The sphere is far smaller than the wavelength, and a value for a range is a mean over photon energy.", "r²SCAN puts the filled d bands of Ag too high, so any transitions from them begin too low, in a true metal by some tenths of an eV.", "The lowest plasmon is taken as the first energy at which ε₁ rises through zero with an ε₂ under 2, or under 5 if that zero is sharp. The strongest peak of energy loss can lie far higher. Over 8 eV ε₁ often grazes zero, so the plasmon can be many eV wide, and another zero could have counted. Its energy hasn't been tested against measurement."], "values": {"unscreened_plasma_energy_of_free_electrons_eV": 6.79, "least_unscreened_plasma_energy_over_polarisations_eV": 6.53, "polarisation_of_plasmon_and_onset": "none, as they are those of the mean ε", "lowest_plasmon_eV": 10.33, "interband_onset_eV": null, "reflectance_percent": {"450 nm": 72, "550 nm": 71, "633 nm": 75, "650 nm": 76}, "permittivity_at_633_nm": {"ε1": -18, "ε2": 18}, "interband_ε2": {"0.5 eV": 77, "0.75 eV": 66, "1 eV": 54, "1.25 eV": 29, "1.5 eV": 22, "2 eV": 16, "3 eV": 9.0, "5 eV": 2.8}, "plasmonic_quality_−ε1/ε2_at_633_nm": 1.0, "colour_CIELAB": {"L*": 88, "a*": 2, "b*": 0, "C*": 2}, "sunlight_absorbed_by_an_opaque_piece_percent": 22, "daylight_through_a_10_nm_film_percent": 22, "width_of_hyperbolic_range_eV": 0.0, "absorption_of_a_small_sphere_in_water_um2_per_um3": {"400 to 700 nm": 12, "700 to 1350 nm": 2.6}, "mean_interband_ε2_from_800_to_2500_nm": 49}, "structure": {"cell": {"a": 3.024, "b": 4.382, "c": 18.998}, "sites": [["Mg", "4i", 0, 0, 0.1375], ["Ag", "2b", 0, 0.5, 0.5], ["Ag", "4i", 0, 0, 0.2845], ["Ga", "4i", 0, 0, 0.426]], "relaxed_in": "r²SCAN", "starting_structure": "a calculated one from the Alexandria database"}, "ground_state": {"method": "r²SCAN", "program": "dft", "energy_above_hull_meV_per_atom": 54, "magnetic_order": "none"}, "notes_on_the_results": {"notes": ["The free electrons' plasma energy is 6.79 eV (6.9 along a, 6.9 along b and 6.5 along c). With the transitions between bands, the lowest plasmon lies at 10.33 eV, where the mean ε₁ rises through zero and ε₂, with the free electrons' part, is 1.1.", "The mean ε₂ of the transitions between bands is already over 1 at 0.3 eV, the lowest energy that is looked at, so no onset is given. A clear window, in which it stays under 1 just above the plasmon, is looked for only where the plasmon lies under 5 eV.", "At 633 nm, by axis, ε is −23 + 9.6i along a, −11 + 15i along b and −20 + 28i along c. Depending on the polarisation, it reflects 86% along a, 66% along b and 74% along c, a contrast of 20 points.", "The absorption of a small sphere of it in water has no strong, clear peak between 0.5 and 5 eV, but rises to 184 μm² per μm³ by 5 eV. The sphere's plasmon needs ε₁ near −3.5 and a small ε₂."]}, "run_times": {"this_property": ["r²SCAN single point with independent-particle optics (7 atoms, 512 k-points, 91 bands, k·p interpolation between the k-points): 90 s on 4 vCPUs (AMD EPYC)."]}}